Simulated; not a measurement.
{"formula": "YRu2", "space_group": "Fd-3m", "property": "Bader charges", "method": {"name": "r²SCAN, with Bader's analysis of the density", "program": "our DFT code", "known_error": "In our tests on over 100 crystals, our DFT code's and VASP's mean charges of an element differed by 0.01 e in the median, and by about 0.3 e at most, in perchlorates, where our DFT code's match a calculation with all the electrons."}, "notes": ["A Bader charge is not an oxidation state: in a salt it's usually smaller, and in an alloy it also counts how the atoms share the space.", "Our own script averages the atoms' charges, and gives any maximum of the density on a bond between two like atoms of a non-metal or metalloid to those atoms.", "Electrons between the atoms, as in an electride, count as an atom's unless the density has a maximum there."], "caution": "The crystal's structure or ground state is in some doubt; see the notes after the results.", "structure": {"origin_choice": 2, "cell": {"a": 7.511}, "sites": [["Y", "8a", 0.125, 0.125, 0.125], ["Ru", "16d", 0.5, 0.5, 0.5]], "relaxed_in": "r²SCAN", "starting_structure": "a calculated one from the Open Quantum Materials Database"}, "values": {"mean_charges_e": {"Y": 1.62, "Ru": -0.81}, "mean_basin_volumes_Å3": {"Y": 14.3, "Ru": 19.4}}, "ground_state": {"method": "r²SCAN", "program": "our DFT code", "energy_above_hull_meV_per_atom": 27, "magnetic_order": "ferromagnetic", "kind_of_order_is_decided_in_this_method": false}, "notes_on_the_results": {"notes": ["The remaining notes are on the crystal's structure and ground state.", "The crystal lies 27 meV per atom above another structure of this formula, one from the Materials Project in space group P6_3/mmc.", "The magnetic order is undecided, since the lowest states are too close to rank with confidence. DFT often gives a metal weak moments that the real one lacks, so this one's may not be real."]}, "run_times": {"this_property": ["Our DFT code, r²SCAN single point with Bader charges (6 atoms, 1,024 k-points, spin-polarised): 23 s on 4 vCPUs (AMD EPYC)."]}}